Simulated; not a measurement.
{"formula": "Sn3(P2O7)2", "space_group": "P2_1/c", "property": "Mössbauer parameters", "of": {"nucleus": "119Sn"}, "method": {"name": "r²SCAN", "program": "dft", "known_error": "In our tests its isomer shifts missed 27 measured ones by 0.12 mm/s on average, and its splittings were typically a quarter off, and too large for tin(II)."}, "notes": ["The parameters are for atoms at rest. Velocities are for the γ ray of 23.87 keV. The splitting has the sign of eQVzz, for the excited level's tabulated quadrupole moment Q of −132 mb (Stone, IAEA, INDC(NDS)-0833, 2021). A site's number counts its element's sites in the structure's order.", "The isomer shift is against CaSnO₃ or SnO₂, from the density at the nucleus by a straight line that is fitted to the measured shifts of 27 sites. How well it ranks similar crystals hasn't been tested.", "Spin–orbit coupling is left out, which can move the gradients at and beside Sn. In our tests it moved some heavy elements' by next to nothing, and Bi's in Bi₂Se₃ by over half.", "Where the asymmetry is near 1, the signs and Vzz's axis say little.", "The remaining notes are on the crystal's structure and ground state.", "The gap in r²SCAN is typically 20 to 30% too narrow, by our tests."], "caution": "The crystal's structure or ground state is in some doubt; see the notes after the results.", "values": {"sites": {"Sn1": {"isomer_shift_mm_per_s": -0.16, "quadrupole_splitting_mm_per_s": 0.79, "Vzz_1e21_V_per_m2": -8.53, "asymmetry": 0.84, "Vzz_axis": "at 31° to its shortest bond (to O)"}, "Sn2": {"isomer_shift_mm_per_s": 3.71, "quadrupole_splitting_mm_per_s": 1.87, "Vzz_1e21_V_per_m2": -21.3, "asymmetry": 0.6, "Vzz_axis": "at 37° to its shortest bond (to O)"}}, "mean_isomer_shift_mm_per_s": 2.42}, "structure": {"cell": {"a": 9.184, "b": 8.867, "c": 7.804, "beta": 106.95}, "sites": [["Sn", "2a", 0, 0, 0], ["Sn", "4e", 0.3033, 0.0706, 0.706], ["P", "4e", 0.1385, 0.6836, 0.8716], ["P", "4e", 0.3341, 0.0298, 0.2854], ["O", "4e", -0.0037, 0.1385, 0.7895], ["O", "4e", 0.1489, 0.5943, 1.0389], ["O", "4e", 0.1368, 0.6469, 0.4033], ["O", "4e", 0.194, 0.0988, 0.1461], ["O", "4e", 0.289, 0.6446, 0.8126], ["O", "4e", 0.362, 0.1115, 0.4619], ["O", "4e", 0.5318, 0.5289, 0.2881]], "relaxed_in": "r²SCAN", "starting_structure": "a calculated one from the Alexandria database"}, "ground_state": {"method": "r²SCAN", "program": "dft", "energy_above_hull_meV_per_atom": 34, "magnetic_order": "none"}, "notes_on_the_results": {"notes": ["By Löwdin's projections, Sn1's valence shell holds 0.77 s and 1.38 p electrons, of which the p orbital along the axis of Vzz holds 0.47 electrons, and the two across it 0.45 each on average; Sn2's valence shell holds 1.82 s and 1.11 p electrons, of which the p orbital along the axis of Vzz holds 0.52 electrons, and the two across it 0.29 each on average. These counts move charge from anions to cations, so they compare only between sites with like neighbours, and to about 0.03 electron. In our tests such counts followed large changes of a gradient, but not always those of about 10%. In a few test crystals an s electron was worth about +3.6 mm/s of shift, and a p electron −0.4.", "The remaining notes are on the crystal's structure and ground state.", "The crystal's relaxation moved far from the starting structure."]}, "run_times": {"this_property": ["r²SCAN single point with electric field gradients (42 atoms, 72 k-points): 37 s on 16 vCPUs (Intel Xeon).", "r²SCAN single point (42 atoms, 72 k-points): 59 s on 16 vCPUs (Intel Xeon).", "Together these used 26 vCPU-minutes."]}}